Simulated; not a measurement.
{"formula": "Cs3Tl3PbBr8", "space_group": "R-3m", "property": "relaxed structure and formation energy", "method": {"name": "r²SCAN+rVV10", "program": "dft"}, "notes": ["A learned potential took the relaxation's first steps, and DFT finished it. No distortion of lower symmetry was looked for, except any that an order of spins or orbitals brings, so the crystal may be unstable against one.", "The values with spin–orbit coupling rest on a further run, with no atom moved. All the others leave it out. In our tests on four compounds of Pb, formation energies lay 0.12 eV per atom below measured enthalpies on average without the coupling, and 0.03 below with it.", "The hull is built from a list of measured and predicted phases of these elements, in the same method. Most of those were relaxed by a learned potential and then loosely by DFT, which in a few left the potential's cell as it was.", "Without spin–orbit coupling, which lowers free atoms of Tl, Pb, Bi and Po, the cohesive energy is too high.", "A label such as Br1 counts that element's sites, in the structure's order.", "The formation energy is relative to bcc Cs, hcp Tl, fcc Pb and solid Br₂.", "Our list of phases has no other structure of this formula, so none was compared.", "Without spin–orbit coupling, the gap in r²SCAN+rVV10 of a halide of Tl or Pb is typically about 10% too narrow.", "With spin–orbit coupling a gap in r²SCAN+rVV10 is usually too narrow, so it needn't be nearer the real one than the gap without."], "values": {"formation_energy_eV_per_atom": -1.372, "energy_above_hull_meV_per_atom": 57, "cohesive_energy_eV_per_atom": 3.0, "band_gap_eV": 3.42, "gap_is_direct": false, "least_direct_gap_eV": 3.52, "density_g_per_cm3": 4.79, "volume_Å3_per_atom": 42.97, "magnetic_order": "none", "formation_energy_with_spin_orbit_eV_per_atom": -1.317, "band_gap_with_spin_orbit_eV": 3.1, "least_direct_gap_with_spin_orbit_eV": 3.17, "dimensions_of_bonding": 3, "is_polar": false, "nearest_neighbours_Å": {"Pb–Br": 3.05, "Tl–Br": 3.32, "Cs–Br": 3.55}, "neighbours": {"Cs": "6 Br (2 at 3.55 and 4 at 3.57 Å) [CsBr₆ octahedron, angles 75 to 105°]", "Tl": "6 Br (2 at 3.32 and 4 at 3.34 Å) [TlBr₆ octahedron, angles 80 to 100°]", "Pb": "6 Br at 3.05 Å [PbBr₆ octahedron]", "Br1": "3 Tl at 3.32 Å and 3 Cs at 3.55 Å", "Br2": "1 Pb at 3.05 Å, 2 Tl at 3.34 Å and 2 Cs at 3.57 Å"}, "lowest_mixture_of_other_formulas": [{"formula": "Cs4PbBr6", "space_group": "R-3c", "share_of_atoms": 0.489, "formation_energy_eV_per_atom": -1.802, "structure_is_from": "the Materials Project"}, {"formula": "TlBr", "space_group": "Pm-3m", "share_of_atoms": 0.4, "formation_energy_eV_per_atom": -0.954, "structure_is_from": "the Materials Project"}, {"formula": "CsPbBr3", "space_group": "Pnma", "share_of_atoms": 0.111, "formation_energy_eV_per_atom": -1.491, "structure_is_from": "the Materials Project"}], "energy_above_that_mixture_meV_per_atom": 57}, "structure": {"cell": {"a": 9.449, "c": 25.011}, "sites": [["Cs", "9d", 0.5, 0, 0.5], ["Tl", "9e", 0.5, 0, 0], ["Pb", "3a", 0, 0, 0], ["Br", "6c", 0, 0, 0.2578], ["Br", "18h", 0.1529, 0.8471, 0.0698]], "relaxed_in": "r²SCAN+rVV10", "before_relaxation": {"source": "a calculated one from the Alexandria database", "space_group": "R-3m", "cell": {"a": 9.774, "c": 25.054}, "sites": [["Cs", "9d", 0.5, 0, 0.5], ["Tl", "9e", 0.5, 0, 0], ["Pb", "3a", 0, 0, 0], ["Br", "6c", 0, 0, 0.2572], ["Br", "18h", 0.1502, 0.8498, 0.0691]]}}, "notes_on_the_results": {"notes": ["Through its 6 Br, Tl shares edges with 4 Tl and 2 Pb. Through its 6 Br, Pb shares edges with 6 Tl. That count leaves out Cs.", "No moments survive from a start with parallel spins.", "The band gap is indirect, from the zone-boundary point k = (0.5, 0, 0.5) to the zone-boundary point k = (0, 0, 1.5). The least direct gap lies at the zone-boundary point k = (0, 0, 1.5). Here k is in the reciprocal axes of the conventional cell."], "on_the_method": {"known_error": "On compounds with a large volume per atom in our tests, it missed measured formation enthalpies by 0.06 eV per atom and volumes by 1.7% on average. Its competing phases and elements may have used any of our builds. Put on one zero, their energies agreed within 0.13 meV per atom in nine of ten, but about one magnetic run in fifty ended in another state."}}, "run_times": {"relaxation_and_ground_state": ["The learned potential PET-MAD, first guess at the structure, which DFT may not use (15 atoms): 16 s on 4 vCPUs (AMD EPYC).", "r²SCAN+rVV10 single point, 2 runs (15 atoms, 16 k-points): 5 s and 9 s (spin-polarised) on 4 vCPUs (AMD EPYC).", "r²SCAN+rVV10 relaxation, 2 runs (15 atoms): 6 s (16 k-points, 5 steps) and 8 s (4×4×4 k-mesh, 2 steps) on 16 vCPUs (Intel Xeon).", "r²SCAN+rVV10 single point with band energies, 2 runs (15 atoms, 16 k-points): 4 s (bands at 16 k-points) and 17 s (bands at 26 k-points) on 16 vCPUs.", "r²SCAN+rVV10+SOC single point with band energies, 2 runs (15 atoms, 16 k-points): 10 s (with a search for the band edges over many further k-points) and 19 s (bands at 9 k-points) on 16 vCPUs.", "Together these used 19 vCPU-minutes."]}}